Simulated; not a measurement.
{"material": "amorphous SiO₂/largely crystalline HfO₂ with an oxide layer of 75% Sn and 25% La", "family": "dipole layers between amorphous silica and largely crystalline hafnia", "design": {"dopant": "Sn", "codopant": "La", "share": 25}, "added_cations_1e14_per_cm2": {"La": 1.81, "Sn": 5.44}, "method": "Learned potentials made this structure. NEP89 quenched the two films, and PET-MAD relaxed them, and then, with every mass set to 25 u, melted the middle of the stack at 5000 K, held it at 3200 K for 4.5 ps, cooled it to 1400 K in 9 ps and then to 100 K, and relaxed it. r²SCAN at 500 eV (PAW, Γ point, dipole correction) then relaxed it for up to 12 steps, towards 0.12 eV/Å. Atoms tagged 0 stayed where the potentials put them, and those tagged 2 moved as one body. The undoped stacks' and crystalline oxides' values were calculated beforehand in the DFT code, with the same PAW files. A threshold shift is the vacuum step of a blank, which is the same stack with a layer of HfO₂, less this stack's.", "check_against_measurements": "This method missed its check: for six elements, differences between mean shifts were 0.32 V off, where 0.25 was allowed and predicting no change gives 0.44. That supports a large change's direction, and not its size. The other quantities are unchecked. No measured shift was compared for Sn.", "limits": "There is no silicon channel, gate metal or fixed charge, and the layer was put at the interface by hand. The potentials have no explicit long-range electrostatics. PET-MAD's energies favour large dipoles more than r²SCAN's do, so it probably exaggerates differences between layers. The slab's free faces can set its gap. The melt's height is fixed by an assumed volume for each oxide, which the added thickness mostly repeats.", "note": "This is one small glass. Its step scatters from glass to glass by 0.6 to 1.2 V, depending on the layer, so only the mean of many is a prediction. A state's shares are as the DFT code divides it among the atoms, and another division would give other shares.", "zero_of_the_shifts": "The blank only adds HfO₂ to HfO₂, which should shift nothing, yet its vacuum step lies 0.26 ± 0.05 V from that of the stack with no layer, for an unknown cause. So the zero of these shifts is unsure by about that much, and those from the blank were mostly more negative than the measured ones. This layer's mean shift is negative from the blank and positive from the stack with no layer, so the calculation doesn't show which way it moves a threshold.", "threshold_shift_of_all_cells_V": {"mean": -0.218, "standard_error": 0.074, "cells": 124, "mean_from_the_stack_with_no_layer": 0.048}, "r2SCAN": {"vacuum_step_hafnia_less_silica_eV": -0.681, "slab_gap_eV": 2.445, "highest_filled_state_shares": {"Si": 0.0, "O": 0.96, "Hf": 0.04, "Sn": 0.0, "La": 0.0}, "lowest_empty_state_shares": {"Si": 0.03, "O": 0.6, "Hf": 0.02, "Sn": 0.36, "La": 0.0}, "threshold_shift_V": -1.172, "largest_force_left_eV_per_angstrom": 1.469, "dopants": {"La": {"effective_coordination_number": 5.92, "oxygen_bond_angstrom": 2.446, "share_of_its_oxygens_on_Si": 0.23, "share_of_its_oxygens_on_Hf": 0.77}, "Sn": {"effective_coordination_number": 4.96, "oxygen_bond_angstrom": 2.035, "share_of_its_oxygens_on_Si": 0.3, "share_of_its_oxygens_on_Hf": 0.52}}, "Si_O_Si_bridges": 44, "oxygens_on_one_Si": 8, "O_O_bonds": 0}, "structure_from_the_learned_potentials": {"cell_angstrom": [10.5, 10.5, 29.0], "elements": "Si Si Si O O O O O Si O O O O O O O O O Si O Si O O O Si O O O O O Si O Si O O Si Si O Si Si Si O O O Si O O O Si O O Si O Si Si O O O O O O O O Si O O O Si Si O Si Si Hf O O Hf Hf O Hf O O O O O O Hf O Hf O Hf Hf O O Hf Hf O O O O Hf O O Hf O O O O Hf Hf Hf O Hf O O O O O Hf O O O O O Hf O Hf Hf O Hf O O O Hf O Hf O O O O O Hf O O O Sn O O O O La O Sn O La Sn O O O O O O Sn O Sn Sn O O", "tags": "10100011001001011011010010101011010110001111011001101101000110010101100012212221222112122222121212221112112111221111212111212122111122222121112111111111111111111111111", "positions_angstrom": [[5.278, 9.413, 10.385], [5.356, 6.507, 5.673], [5.55, 1.541, 8.968], [4.18, 5.397, 5.512], [1.628, 4.806, 5.44], [1.114, 8.47, 7.607], [4.772, 2.27, 10.168], [5.139, 3.858, 12.112], [8.049, 5.33, 5.884], [6.78, 2.412, 8.337], [0.894, 1.006, 18.234], [6.089, 2.103, 5.821], [2.906, 4.525, 7.736], [5.643, 1.32, 12.552], [0.042, 10.028, 5.808], [8.782, 3.031, 11.213], [9.777, 10.064, 14.523], [6.75, 5.894, 5.079], [2.993, 5.588, 8.978], [5.951, 9.339, 11.865], [1.043, 8.726, 6.014], [5.53, 8.042, 9.573], [2.514, 9.02, 5.455], [9.442, 9.755, 8.141], [0.588, 1.653, 9.338], [4.476, 9.098, 7.359], [3.669, 9.614, 10.47], [7.927, 3.803, 6.393], [1.795, 10.071, 12.205], [8.487, 1.21, 6.59], [9.802, 4.053, 10.477], [1.989, 0.974, 9.795], [0.017, 8.71, 8.764], [10.5, 4.966, 11.644], [3.513, 2.834, 5.799], [10.427, 0.992, 14.447], [9.214, 1.52, 11.666], [0.571, 7.324, 5.354], [4.574, 1.642, 6.172], [4.758, 7.742, 8.193], [4.657, 2.35, 11.758], [9.992, 0.964, 10.348], [6.017, 0.118, 9.583], [8.062, 0.431, 11.948], [0.358, 5.767, 5.793], [0.478, 3.234, 9.68], [0.952, 9.086, 10.027], [5.62, 6.753, 7.255], [9.351, 6.058, 8.319], [1.713, 5.848, 9.961], [8.979, 4.933, 9.412], [4.083, 9.208, 5.778], [4.218, 5.191, 9.999], [1.457, 5.661, 11.573], [9.804, 0.37, 7.012], [9.66, 7.403, 9.146], [4.896, 7.964, 5.054], [0.142, 5.61, 7.414], [4.504, 1.344, 7.777], [7.459, 2.619, 13.686], [4.611, 6.463, 12.4], [0.369, 1.413, 7.717], [4.37, 0.25, 5.354], [4.225, 5.093, 11.622], [9.456, 5.36, 5.058], [1.497, 1.087, 14.83], [3.315, 7.041, 8.359], [2.101, 10.063, 10.618], [6.694, 0.035, 12.684], [8.207, 6.273, 7.205], [3.06, 4.377, 6.113], [7.349, 2.369, 6.801], [6.478, 7.576, 18.423], [9.894, 5.224, 23.89], [6.397, 8.03, 23.946], [8.094, 10.143, 19.886], [1.147, 9.182, 23.515], [9.896, 10.473, 23.891], [8.144, 3.931, 23.519], [4.584, 6.59, 18.301], [1.146, 7.712, 22.124], [1.144, 5.187, 21.932], [2.894, 5.224, 23.886], [5.07, 4.012, 17.831], [2.925, 9.04, 20.087], [2.896, 1.348, 22.416], [9.736, 5.161, 14.976], [8.148, 9.18, 23.519], [6.392, 2.781, 23.946], [6.395, 1.344, 22.421], [1.145, 3.932, 23.514], [8.143, 2.46, 22.133], [8.247, 0.936, 18.344], [2.896, 6.598, 22.416], [8.156, 4.865, 19.85], [4.654, 10.437, 21.933], [6.12, 9.078, 19.749], [2.896, 8.034, 23.941], [4.651, 5.188, 21.934], [4.646, 3.931, 23.516], [6.348, 3.793, 19.998], [4.768, 1.203, 18.293], [1.124, 10.244, 19.803], [8.146, 7.711, 22.13], [6.25, 9.17, 16.866], [9.898, 9.08, 20.129], [8.145, 5.184, 21.936], [2.758, 7.642, 18.661], [9.978, 7.641, 18.622], [6.503, 2.311, 18.483], [4.648, 7.712, 22.128], [9.893, 1.345, 22.419], [2.913, 6.332, 20.294], [0.855, 3.642, 18.136], [4.653, 3.614, 15.078], [6.466, 6.363, 20.177], [8.145, 10.435, 21.936], [5.853, 2.08, 14.77], [6.395, 5.222, 23.893], [8.197, 8.735, 18.406], [9.505, 7.74, 16.495], [1.175, 6.33, 18.342], [1.144, 10.437, 21.932], [9.894, 2.356, 18.723], [9.899, 8.033, 23.942], [4.521, 10.376, 19.787], [4.649, 9.182, 23.517], [1.143, 2.46, 22.125], [1.168, 4.896, 19.767], [3.784, 6.441, 15.488], [6.439, 1.081, 20.257], [9.866, 6.317, 20.245], [6.397, 6.595, 22.42], [4.646, 2.462, 22.127], [9.895, 6.596, 22.418], [6.396, 10.472, 23.895], [2.897, 10.474, 23.885], [6.704, 1.772, 16.45], [2.894, 2.784, 23.94], [3.688, 9.219, 17.66], [4.671, 5.023, 19.74], [2.829, 1.08, 20.218], [9.896, 2.783, 23.944], [1.085, 8.817, 18.292], [2.849, 0.419, 13.608], [8.234, 3.489, 18.283], [7.28, 4.481, 15.763], [2.692, 4.718, 12.09], [1.608, 6.953, 12.576], [2.773, 2.368, 17.854], [9.691, 1.948, 15.616], [3.234, 7.023, 13.708], [3.252, 1.954, 12.417], [8.301, 10.092, 16.235], [8.759, 3.492, 14.776], [6.683, 10.348, 14.277], [3.503, 8.951, 14.269], [4.198, 0.764, 15.118], [6.462, 6.762, 16.368], [8.206, 6.176, 18.24], [9.876, 1.084, 20.335], [4.599, 9.463, 15.949], [2.996, 3.884, 19.643], [8.437, 6.143, 16.174], [5.263, 5.148, 16.162], [9.91, 3.776, 20.203], [10.145, 1.754, 13.0]]}, "structure_after_r2SCAN": {"cell_angstrom": [10.5, 10.5, 29.0], "elements": "Si Si Si O O O O O Si O O O O O O O O O Si O Si O O O Si O O O O O Si O Si O O Si Si O Si Si Si O O O Si O O O Si O O Si O Si Si O O O O O O O O Si O O O Si Si O Si Si Hf O O Hf Hf O Hf O O O O O O Hf O Hf O Hf Hf O O Hf Hf O O O O Hf O O Hf O O O O Hf Hf Hf O Hf O O O O O Hf O O O O O Hf O Hf Hf O Hf O O O Hf O Hf O O O O O Hf O O O Sn O O O O La O Sn O La Sn O O O O O O Sn O Sn Sn O O", "tags": "10100011001001011011010010101011010110001111011001101101000110010101100012212221222112122222121212221112112111221111212111212122111122222121112111111111111111111111111", "positions_angstrom": [[5.204, 9.453, 10.379], [5.356, 6.507, 5.673], [5.549, 1.573, 8.952], [4.18, 5.397, 5.512], [1.628, 4.806, 5.44], [1.114, 8.47, 7.607], [4.846, 2.432, 10.109], [4.97, 3.886, 12.257], [8.049, 5.33, 5.884], [6.78, 2.412, 8.337], [0.834, 1.491, 17.926], [6.089, 2.103, 5.821], [2.906, 4.525, 7.736], [5.748, 1.49, 12.524], [0.042, 10.028, 5.808], [8.669, 3.022, 11.14], [10.027, 10.454, 14.588], [6.75, 5.894, 5.079], [2.967, 5.59, 8.984], [5.92, 9.423, 11.824], [1.043, 8.726, 6.014], [5.485, 8.076, 9.584], [2.514, 9.02, 5.455], [9.442, 9.755, 8.141], [0.542, 1.678, 9.344], [4.476, 9.098, 7.359], [3.601, 9.641, 10.5], [7.927, 3.803, 6.393], [1.678, 10.176, 12.222], [8.487, 1.21, 6.59], [9.693, 4.06, 10.452], [1.95, 1.013, 9.794], [0.017, 8.71, 8.764], [10.356, 5.038, 11.574], [3.513, 2.834, 5.799], [10.495, 1.447, 14.465], [9.22, 1.591, 11.696], [0.571, 7.324, 5.354], [4.574, 1.642, 6.172], [4.758, 7.742, 8.193], [4.656, 2.382, 11.673], [9.952, 0.982, 10.36], [5.96, 0.158, 9.596], [8.101, 0.492, 12.087], [0.358, 5.767, 5.793], [0.402, 3.258, 9.677], [0.933, 9.111, 10.027], [5.62, 6.753, 7.255], [9.351, 6.058, 8.319], [1.631, 5.844, 9.885], [8.898, 4.926, 9.359], [4.083, 9.208, 5.778], [4.13, 5.207, 10.087], [1.314, 5.711, 11.489], [9.804, 0.37, 7.012], [9.665, 7.399, 9.147], [4.896, 7.964, 5.054], [0.142, 5.61, 7.414], [4.504, 1.344, 7.777], [7.444, 3.024, 13.803], [4.418, 6.501, 12.494], [0.369, 1.413, 7.717], [4.37, 0.25, 5.354], [4.051, 5.134, 11.718], [9.456, 5.36, 5.058], [1.59, 1.604, 14.768], [3.315, 7.041, 8.359], [2.036, 10.121, 10.652], [6.657, 0.094, 12.654], [8.207, 6.273, 7.205], [3.06, 4.377, 6.113], [7.349, 2.369, 6.801], [6.284, 8.185, 18.19], [9.762, 5.732, 23.579], [6.265, 8.539, 23.634], [8.025, 10.642, 19.607], [1.015, 9.69, 23.204], [9.764, 10.982, 23.58], [8.012, 4.44, 23.208], [4.488, 6.907, 17.923], [1.014, 8.22, 21.813], [1.012, 5.696, 21.621], [2.762, 5.733, 23.575], [4.934, 4.429, 17.661], [2.919, 9.572, 19.482], [2.764, 1.857, 22.105], [9.31, 5.386, 15.228], [8.015, 9.689, 23.208], [6.26, 3.29, 23.635], [6.262, 1.853, 22.11], [1.013, 4.44, 23.203], [8.011, 2.969, 21.822], [8.106, 1.43, 18.051], [2.764, 7.106, 22.105], [8.015, 5.389, 19.492], [4.522, 10.946, 21.622], [6.004, 9.585, 19.574], [2.764, 8.543, 23.63], [4.519, 5.697, 21.623], [4.514, 4.44, 23.205], [6.318, 4.268, 19.718], [4.59, 1.718, 18.026], [1.06, 10.736, 19.471], [8.014, 8.219, 21.819], [6.187, 9.888, 16.919], [9.843, 9.576, 19.808], [8.012, 5.693, 21.625], [2.626, 8.108, 18.134], [9.872, 8.105, 18.3], [6.32, 2.794, 18.245], [4.516, 8.221, 21.817], [9.761, 1.854, 22.108], [2.806, 6.854, 19.926], [0.755, 4.12, 17.793], [4.181, 4.018, 15.148], [6.275, 6.867, 19.911], [8.012, 10.944, 21.625], [5.502, 2.737, 14.495], [6.263, 5.73, 23.582], [8.096, 9.158, 18.226], [9.256, 8.193, 16.181], [1.029, 6.781, 17.99], [1.012, 10.946, 21.621], [9.8, 2.816, 18.335], [9.766, 8.542, 23.631], [4.432, 10.951, 19.563], [4.517, 9.69, 23.206], [1.011, 2.969, 21.814], [1.062, 5.363, 19.426], [3.152, 6.704, 15.435], [6.32, 1.594, 19.968], [9.673, 6.812, 19.887], [6.265, 7.104, 22.109], [4.514, 2.971, 21.816], [9.762, 7.105, 22.107], [6.264, 10.98, 23.584], [2.765, 10.983, 23.574], [6.49, 2.418, 16.171], [2.761, 3.292, 23.629], [3.525, 9.226, 16.789], [4.525, 5.484, 19.5], [2.716, 1.556, 19.989], [9.764, 3.292, 23.632], [0.937, 9.295, 17.927], [2.761, 0.584, 13.584], [8.108, 3.981, 17.712], [6.68, 5.199, 15.397], [2.5, 4.756, 12.082], [1.435, 7.076, 12.385], [2.683, 2.927, 17.301], [9.68, 2.282, 15.667], [2.966, 7.276, 13.596], [3.251, 1.923, 12.226], [8.319, 10.455, 16.068], [8.262, 3.729, 15.474], [6.641, 10.146, 14.204], [3.693, 9.186, 13.855], [4.314, 1.016, 14.858], [6.015, 7.606, 15.87], [7.801, 6.664, 17.855], [9.762, 1.589, 20.0], [4.925, 9.618, 15.482], [2.849, 4.371, 19.312], [7.99, 6.743, 15.801], [4.822, 5.745, 16.072], [9.723, 4.27, 19.783], [10.202, 1.952, 12.93]]}, "run_times": ["melt and quench of 2 cells with the learned potential PET-MAD, 64 runs (167 atoms): 2,199 to 6,487 s each on 4 vCPUs (AMD EPYC, Intel Xeon).", "r²SCAN relaxation, 127 runs (167 atoms): 126 to 1,233 s each on 16 vCPUs (AMD EPYC, Intel Xeon).", "HSE06 single point, 4 runs (167 atoms): 661 to 1,401 s each on 16 vCPUs (AMD EPYC, Intel Xeon)."]}